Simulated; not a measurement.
{"formula": "NaNpF4", "space_group": "I4_1/amd", "property": "magnetic ground state among collinear orders", "method": {"name": "r²SCAN", "program": "dft", "known_error": "On compounds of Ce, Yb and the actinides in our tests, it told rightly whether a magnet has a net moment or is an antiferromagnet in 29 of 41, and gave moments to 30 of 43 that have no magnetic order."}, "notes": ["The moments are spins alone, and a site's is that within a sphere whose radius is about 0.4 of its atom's shortest bond.", "A partly filled 5f shell has several states in r²SCAN, and a calculation can end in one that is up to 0.1 eV per atom above the lowest, with another gap and another ranking of the magnetic orders.", "The moments on neptunium are the spins alone, without the orbital moment, which opposes the spin and is usually as large or larger. The real moments on neptunium, and their order, may be quite different, or they may vanish.", "r²SCAN puts the filled 5f levels of neptunium too high and the empty ones too low, so the real gap may be much wider than r²SCAN's, as it was by 1.5 to 2 eV in our tests of three dioxides."], "caution": "Some of these results are doubtful; see the notes after them.", "values": {"magnetic_order": "antiferromagnetic", "kind_of_order_is_decided_in_this_method": true, "net_moment_μB_per_formula_unit": 0.0, "site_moments_μB": {"Np": [3.5, -3.5]}, "list_of_orders": [{"order": "the ground state's order (spins opposed in all of the Np–Np pairs at 3.97 Å and none at 5.59 Å)", "energy_meV_per_magnetic_atom": -1.1}, {"order": "spins opposed in 3/4 of the Np–Np pairs at 3.97 Å and half at 5.59 Å", "energy_meV_per_magnetic_atom": -0.8}, {"order": "spins opposed in half of the Np–Np pairs at 3.97 Å and none at 5.59 Å", "energy_meV_per_magnetic_atom": -0.6}, {"order": "spins opposed in half of the Np–Np pairs at 3.97 Å and all at 5.59 Å", "energy_meV_per_magnetic_atom": -0.5}, {"order": "parallel spins", "energy_meV_per_magnetic_atom": 0}]}, "structure": {"origin_choice": 2, "cell": {"a": 5.585, "c": 11.296}, "sites": [["Na", "4a", 0, 0.75, 0.125], ["Np", "4b", 0, 0.25, 0.375], ["F", "16f", 0.2584, 0, 0]], "relaxed_in": "r²SCAN", "starting_structure": "a calculated one from the Alexandria database"}, "ground_state": {"method": "r²SCAN", "program": "dft", "energy_above_hull_meV_per_atom": null}, "notes_on_the_results": {"notes": ["By their coarse meshes of k-points, the list's energies can be several meV off.", "Spins are opposed in all of the Np–Np pairs at 3.97 Å and in none at 5.59 Å. The spins form alternating (001) layers, 2.8 Å apart.", "This is the lowest state found from six collinear starts. The list's distances and energies, per Np, are from rougher runs with fewer k-points, on the structure relaxed from parallel spins. With the two compared states relaxed and with the full k-points, this state lies 1.1 meV per Np below parallel spins. The list leaves out further states.", "The gap can differ in other magnetic orders that lie close in energy.", "The f electrons can settle in several states here, and a plain start needn't reach the lowest. So after a first relaxation and search of the magnetic orders, the DFT code searched for it, on coarse settings and with no symmetry imposed. The r²SCAN structure and order were then found again, starting from that search's orbitals, which have less symmetry than the structure that is given, as the final ones may. A lower state may still exist, as in a larger cell. The starts and orders that this record tells of are the second search's. Each search of the orbitals was also tried with a negligible U, of 10⁻⁶ eV, which can change where it ends. The crystal isn't compared with competing phases, since their orbitals weren't searched in that way. Even so, it lies at least about 23 meV per atom above another structure of this formula, one built by analogy with a form of NaPuF₄. The ground state wasn't run with spin–orbit coupling."]}}